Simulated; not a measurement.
{"title": "Later ligand exchange, on β-Si₃N₄(0001) with 6.0 NH₂ and 6.0 NH per nm²: first InMe₃ binds at N–H and loses Me as CH₄; and in this step the grafted group loses Me as CH₄ to another N–H", "sort": "later ligand exchange", "process": "Steps of this sort occur in a precursor's half-cycle of atomic layer deposition. These molecules and this surface are one of many combinations that were calculated for comparison, and need not be a working process.", "equation": "N–H* + N–InMe₂* → (N)₂InMe* + CH₄", "notation": "A star marks what is bound to the surface. The atoms before a grafted atom count the surface's hydrogens that its ligands have taken, and it may be bonded to more. Me is methyl.", "surface": "β-Si₃N₄(0001) with 6.0 NH₂ and 6.0 NH per nm², carrying the product of N–H* + InMe₃ → N–InMe₂* + CH₄. Its In atom is bonded to one N and two NH₂ of the face's own", "molecules": ["InMe₃, trimethylindium (TMIn)", "CH₄, methane"], "series": [{"series": "on several surfaces: first InMe₃ binds at X–H and loses Me as CH₄; and in this step the grafted group loses Me as CH₄ to another X–H", "what_changes": "the surface", "here": "β-Si₃N₄(0001) with 6.0 NH₂ and 6.0 NH per nm²"}, {"series": "on β-Si₃N₄(0001) with 6.0 NH₂ and 6.0 NH per nm²: first MMe₃ binds at N–H and loses Me as CH₄; and in this step the grafted group loses Me as CH₄ to another N–H", "what_changes": "the central atom M", "here": "In"}, {"series": "on β-Si₃N₄(0001) with 6.0 NH₂ and 6.0 NH per nm²: InMe₃ loses one Me after another, the first as it arrives from the gas", "what_changes": "the number of ligands already lost", "here": 1}], "method": {"slab": "The slab was cut from the bulk crystal, with five atomic planes. Its lowest layers are held at the bulk's places, and their cut bonds are capped with H. Its top was annealed with the learned potential PET-MAD-S 1.6, and r²SCAN+rVV10 then chose among several forms. The cell has r²SCAN+rVV10's own lattice constants. The crystal's own narrow channels run straight through the slab, to its held back. For this record DFT relaxed all but the 60 held atoms of the slab's 167 (InSi₄₅C₂H₅₀N₆₉), in a periodic cell of 13.16 by 13.16 Å at 120° (1.50 nm²) that is 25 Å high. Any DFT that went into making the slab beforehand, as for its lattice constants, was done in our DFT code, another plane-wave PAW code.", "dft": "Plane-wave PAW DFT in VASP 6.6.1, with a cutoff of 500 eV, the Γ point alone, Gaussian smearing of 0.01 eV and a dipole correction. Each gas is one molecule in a box, at the same cutoff. The PAW datasets are VASP's C_GW_new, H_GW, In_d, N_GW_new and Si, whose projectors are applied in real space on slabs. Structures were converged on r²SCAN+rVV10's own forces, to 0.03 eV/Å unless a doubt says otherwise, by our optimiser, in which a learned potential only chooses the next point. Each energy is then a single point from a fresh start, with its total moment held at a whole number. Where a closed shell on a slab had orbitals that polarise easily, or a narrow gap, a start with opposed moments was tried too, and a triplet if that won, if the gap was narrow or, in r²SCAN+rVV10, if one atom had filled and empty levels close together. A molecule with a small gap was tried at other total moments. Other methods began from r²SCAN+rVV10's moments, and on a slab kept an open shell's total. The lowest state is given, and that search can miss a lower one. The values in HSE06-D3(BJ), rev-vdW-DF2 and RPBE are such single points on r²SCAN+rVV10's structures, and not those methods' own minima or saddles. RPBE has no dispersion term, so can put a state that dispersion binds, as it does a large adsorbed molecule, far too high. Short launches in RPBE start each run, seed its spins, and print the charges of r²SCAN+rVV10's orbitals, which they then hold still. Their energies and forces, of which VASP can warn, aren't used.", "search": "Paths were searched with the potential PET-MAD (PET-MAD-S 1.6, learned from r²SCAN without spin), with D3(BJ) added. From 12 choices of reacting atoms it relaxed 197 poses with the bonds half made, tried to climb from 32 of them to saddles, and drove the bonds from 20 other starts, and found 39 paths, repeats included. The choices were of these sorts: at an NH₂ bonded to one In and one Si, with that group's own hydrogen; at an NH₂ bonded to one Si, with that group's own hydrogen; at an NH bonded to two Si, with that group's own hydrogen; at an NH₂ bonded to one In and one Si, with the proton of a neighbour, an NH bonded to two Si; at an NH bonded to two Si, with the proton of a neighbour, an NH₂ bonded to one Si. A second learned potential made 157 further searches for saddles. 6 of the lowest paths were then tried in DFT. The record gives one that runs downhill from the gas if there is one, and otherwise the lowest, preferring those without side reactions. Each saddle has a negative curvature in DFT, and was followed down on both sides. A lower path, or another reaction altogether, may exist.", "clusters": "A value “on a cluster” is the slab's in HSE06-D3(BJ), plus the named method's less HSE06-D3(BJ)'s on C2H20InN5Si3, which is cut from each structure around the reacting atoms, with H on its 8 cut bonds. A gas is its own cluster. Those runs are PySCF's, all-electron and scalar-relativistic (X2C), with density fitting and no counterpoise correction. The functionals are in x2c-TZVPPall with added diffuse functions, and the VV10 and rVV10 terms are evaluated on densities that were converged without them. Whatever the cluster leaves out, such as most of a molecule's binding by dispersion, stays the hybrid's. As a test of the cut, the change from r²SCAN+rVV10 to HSE06-D3(BJ) in the barrier differs by 0.01 eV between cluster and slab, or 1% of that value. In six other cases, ωB97M-V's values on a cluster lay a mean 0.07 eV (6%) from its values on the whole slab in our DFT code, mostly binding more, and 0.19 eV (25%) for one adsorption.", "zero_point_terms": "They are harmonic, from the vibrations of 17 atoms at and around the reacting bonds, with all the others held. Each is for r²SCAN+rVV10's own states, and needn't suit a method whose value is between others. DFT's are from central differences of 0.03 Å, which soften the turning of an X–H, so that a free H₂'s or HF's reads up to about 200i cm⁻¹. "}, "known_errors": ["This sort of step missed our check against measurements. Against 4 measured apparent activation energies, of silanes with silica's OH and of water with Al–CH₃, with zero-point terms added, r²SCAN+rVV10 was off by 0.27 eV on average (31% of their mean size), and too low in 2. On the same structures the error was 0.26 eV (30%) in HSE06-D3(BJ), 0.28 eV (33%) in rev-vdW-DF2, 0.48 eV (56%) in RPBE. Of 5 differences over 0.3 eV between those cases, r²SCAN+rVV10 had the right sign in 3, and was off by 0.45 eV (55%) on average. One reference was measured in supercritical CO₂, and one is our slope through two measured rates. No barrier of a metal precursor, or on a nitride, was checked. As a rough test of energies, one molecule's ligand exchanges in r²SCAN+rVV10 released this share of a whole cycle's measured heat, which includes the film's condensation: 72% for Al₂O₃. These checks, and any counts of repeated searches, are from calculations in our DFT code, another code. On our DFT code's structures for 81 cases, VASP's barriers and energies differed from that code's by a mean 0.016 eV in r²SCAN+rVV10 (1.4% of their mean size), by 0.009 eV or less in HSE06-D3(BJ) and RPBE (under 1%), and by 0.031 eV in rev-vdW-DF2 (3%). In the 38 quickest of 64 cases that were repeated whole, r²SCAN+rVV10's values differed by a median 0.013 eV (1%). But three of those searches ended with another path or site, and had values up to fourfold, or 1.5 eV, apart.", "In 97 random steps of this kind, searched with one potential, a second search with twice the tries found a path more than 0.1 eV lower, or one with no barrier, in 16, where barriers averaged 0.9 eV. Three slower ones hadn't ended, and neither search can find a mechanism that wasn't among its routes.", "In our DFT code, a finer k-mesh moved barriers and reaction energies by under 0.01 eV on average (under 1%), and by 0.17 eV at most.", "Energies are electronic ones, extrapolated to no smearing, with no zero-point, thermal or entropy terms and no spin–orbit coupling. They hold for this slab and coverage, and the slab's size wasn't varied for this case."], "reacting_bonds": {"site_and_mechanism": "at an NH₂ bonded to one In and one Si, with that group's own hydrogen", "bonds_to_form": ["H149–C160"], "bonds_to_break": ["N143–H149", "In159–C160"]}, "outcome": "One saddle was found on the path.", "values": [{"quantity": "barrier", "definition": "The energy of the saddle less that of the surface before the step.", "eV": {"r²SCAN+rVV10": 1.27, "HSE06-D3(BJ)": 1.35, "rev-vdW-DF2": 1.22, "RPBE": 1.23, "ωB97M-V on a cluster": 1.53}, "agreement": "The slab's 3 methods with dispersion span 0.13 eV, or 10% of r²SCAN+rVV10's value.", "zero_point_term_to_add_eV": {"r²SCAN+rVV10": -0.14}}, {"quantity": "reverse barrier", "definition": "The energy of the saddle less that of the path's end.", "eV": {"r²SCAN+rVV10": 1.62, "HSE06-D3(BJ)": 1.7, "rev-vdW-DF2": 1.64, "RPBE": 2.07, "ωB97M-V on a cluster": 1.84}, "agreement": "The slab's 3 methods with dispersion span 0.08 eV, or 5% of r²SCAN+rVV10's value.", "zero_point_term_to_add_eV": {"r²SCAN+rVV10": -0.07}}, {"quantity": "reaction energy", "definition": "The energy of the products apart less that of the surface before the step. It's negative where the step releases energy. The surface after was relaxed from this path's end, and may not be in its lowest form.", "eV": {"r²SCAN+rVV10": -0.2, "HSE06-D3(BJ)": -0.19, "rev-vdW-DF2": -0.3, "RPBE": -0.93, "ωB97M-V on a cluster": -0.17}, "agreement": "The slab's 3 methods with dispersion agree on the sign, and span 0.11 eV, or 55% of r²SCAN+rVV10's value. RPBE, without dispersion, has the same sign as r²SCAN+rVV10.", "zero_point_term_to_add_eV": {"r²SCAN+rVV10": -0.09}}, {"quantity": "reaction energy before anything leaves", "definition": "The energy of the path's end less that of the surface before the step.", "eV": {"r²SCAN+rVV10": -0.35, "HSE06-D3(BJ)": -0.34, "rev-vdW-DF2": -0.43, "RPBE": -0.84, "ωB97M-V on a cluster": -0.31}, "agreement": "The slab's 3 methods with dispersion agree on the sign, and span 0.09 eV, or 26% of r²SCAN+rVV10's value. RPBE, without dispersion, has the same sign as r²SCAN+rVV10.", "zero_point_term_to_add_eV": {"r²SCAN+rVV10": -0.08}}, {"quantity": "desorption energy of what leaves", "definition": "The energy of the products apart less that of the path's end. It includes the surface's relaxation afterwards, and no barrier to it was searched for.", "eV": {"r²SCAN+rVV10": 0.15, "HSE06-D3(BJ)": 0.16, "rev-vdW-DF2": 0.13, "RPBE": -0.09, "ωB97M-V on a cluster": 0.14}, "agreement": "The slab's 3 methods with dispersion agree on the sign, and span 0.03 eV, or 20% of r²SCAN+rVV10's value. RPBE, without dispersion, has the opposite sign to r²SCAN+rVV10.", "zero_point_term_to_add_eV": {"r²SCAN+rVV10": -0.01}}], "rate_constants": {"about": "log₁₀ of rates in s⁻¹ over one saddle at one site, by harmonic transition-state theory. Each takes its method's energies, and r²SCAN+rVV10's quantum vibrations of the atoms that the zero-point terms cover, with those under 50 cm⁻¹ raised to that. The spread is that of the methods with dispersion. It isn't the whole error, since tunnelling, other paths, anharmonic motion and the other atoms' entropy are left out. None is given where a barrier is too low for the theory, or from a molecule that the method binds by under 3kT. They haven't been checked against measurements, and aren't rates of growth or etching.", "tables": [{"of": "From the surface before the step over the saddle.", "rates": [{"celsius": 100, "log10_per_second": {"r²SCAN+rVV10": -2.6, "HSE06-D3(BJ)": -3.8, "rev-vdW-DF2": -1.9, "RPBE": -2.1, "ωB97M-V on a cluster": -6.1}, "spread_in_decades": 4.2}, {"celsius": 200, "log10_per_second": {"r²SCAN+rVV10": 0.6, "HSE06-D3(BJ)": -0.3, "rev-vdW-DF2": 1.2, "RPBE": 1.0, "ωB97M-V on a cluster": -2.1}, "spread_in_decades": 3.3}, {"celsius": 300, "log10_per_second": {"r²SCAN+rVV10": 2.8, "HSE06-D3(BJ)": 2.0, "rev-vdW-DF2": 3.2, "RPBE": 3.1, "ωB97M-V on a cluster": 0.5}, "spread_in_decades": 2.7}, {"celsius": 400, "log10_per_second": {"r²SCAN+rVV10": 4.3, "HSE06-D3(BJ)": 3.6, "rev-vdW-DF2": 4.7, "RPBE": 4.5, "ωB97M-V on a cluster": 2.3}, "spread_in_decades": 2.4}]}, {"of": "Backwards from the path's end over the saddle. The molecule can desorb instead, so this doesn't rank gases by how readily they react.", "rates": [{"celsius": 100, "log10_per_second": {"r²SCAN+rVV10": -11.3, "HSE06-D3(BJ)": -12.4, "rev-vdW-DF2": -11.7, "RPBE": null, "ωB97M-V on a cluster": -14.3}, "spread_in_decades": 3.0}, {"celsius": 200, "log10_per_second": {"r²SCAN+rVV10": -7.0, "HSE06-D3(BJ)": -7.9, "rev-vdW-DF2": null, "RPBE": null, "ωB97M-V on a cluster": -9.4}}]}]}, "notes": ["A separate search over sites and conformers found no product of this equation alone that lies more than 0.05 eV below this path's.", "HSE06-D3(BJ)'s exact exchange is on VASP's coarser grid (PRECFOCK = Fast). "], "states": {"about": "All of these are r²SCAN+rVV10's, unless a key names another method. An atom's number is its place in the cell, and a bonded neighbour is any atom within about 1.3 times the sum of the covalent radii, which at a saddle can be a mere contact. Energies count from the surface before the step, with any arriving gas far away. An imaginary wavenumber is from DFT's curvature along a direction that the optimiser's model gave, so its size is roughly a lower limit. A slab's gap and edges are those of the whole thin slab at its k-points, surface states and underside included, so they aren't the material's own. Where a molecule has no bound empty level, its LUMO is a state of its box. The dipole is the whole cell's, and is positive where its positive end is on top. Bader's charges are from VASP's smooth valence density, in basins that critic2 found, and in tests lay up to 0.23 e from those of our DFT code (about 6% of Si's, and 10% of H's). ", "in_order": [{"state": "the surface before the step", "is": "a minimum", "energy_eV": 0.0, "lengths_Å": {"H149–C160": 3.41, "N143–H149": 1.02, "In159–C160": 2.22}, "bonded_neighbours_Å": {"N143": "H144 1.02, H149 1.02, Si90 1.77, In159 2.55", "H149": "N143 1.02", "In159": "N97 2.17, N151 2.40, N143 2.55, C164 2.19, C160 2.22", "C160": "H162 1.09, H163 1.10, H161 1.10, In159 2.22"}, "bader_charges_e": {"N143": -1.61, "H149": 0.44, "In159": 1.44, "C160": -0.32}, "gap_eV": {"r²SCAN+rVV10": 3.73, "HSE06-D3(BJ)": 4.28}, "band_edges_from_the_vacuum_eV": {"r²SCAN+rVV10": {"highest_filled": -4.64, "lowest_empty": -0.91}, "HSE06-D3(BJ)": {"highest_filled": -5.24, "lowest_empty": -0.96}}, "dipole_e_Å": 0.42}, {"state": "the path's start", "is": "a minimum", "energy_eV": 0.0, "lengths_Å": {"H149–C160": 3.31, "N143–H149": 1.02, "In159–C160": 2.21}}, {"state": "the saddle", "is": "a saddle", "energy_eV": 1.27, "lengths_Å": {"H149–C160": 1.43, "N143–H149": 1.32, "In159–C160": 2.54}, "angles_deg": {"N143–H149–C160": 165, "In159–C160–H149": 55}, "imaginary_wavenumber_per_cm": 1406, "bonded_neighbours_Å": {"N143": "H144 1.02, H149 1.32, Si90 1.73, In159 2.30", "H149": "N143 1.32, In159 2.09", "In159": "H149 2.09, N97 2.10, N143 2.30, N151 2.50, C164 2.16, C160 2.54", "C160": "H162 1.10, H163 1.10, H161 1.10, In159 2.54"}, "bader_charges_e": {"N143": -1.69, "H149": 0.37, "In159": 1.53, "C160": -0.33}, "gap_eV": {"r²SCAN+rVV10": 3.61, "HSE06-D3(BJ)": 4.13}, "dipole_e_Å": 0.53}, {"state": "the path's end", "is": "a minimum", "energy_eV": -0.35, "lengths_Å": {"H149–C160": 1.09, "N143–H149": 3.91, "In159–C160": 4.39}, "bonded_neighbours_Å": {"N143": "H144 1.02, Si90 1.71, In159 2.10", "H149": "C160 1.09", "In159": "N97 2.09, N143 2.10, N133 2.58, C164 2.15", "C160": "H161 1.09, H149 1.09, H163 1.09, H162 1.09"}, "bader_charges_e": {"N143": -1.75, "H149": 0.02, "In159": 1.53, "C160": -0.07}, "gap_eV": {"r²SCAN+rVV10": 3.5, "HSE06-D3(BJ)": 3.98}, "dipole_e_Å": 0.69, "other_bonds_since_the_reactants": "N133–In159 formed"}, {"state": "the surface after the step", "is": "a minimum", "bonded_neighbours_Å": {"N143": "H144 1.02, Si90 1.71, In159 2.09", "In159": "N97 2.09, N143 2.09, N133 2.59, C164 2.15"}, "bader_charges_e": {"N143": -1.75, "In159": 1.53}, "gap_eV": {"r²SCAN+rVV10": 3.53, "HSE06-D3(BJ)": 4.03}, "band_edges_from_the_vacuum_eV": {"r²SCAN+rVV10": {"highest_filled": -4.31, "lowest_empty": -0.79}, "HSE06-D3(BJ)": {"highest_filled": -4.9, "lowest_empty": -0.87}}, "dipole_e_Å": 0.69, "other_bonds_since_the_reactants": "N133–In159 formed"}, {"state": "the leaving gas", "is": "a molecule of CH₄", "lengths_Å": {"H149–C160": 1.09}, "bonded_neighbours_Å": {"H149": "C160 1.09", "C160": "H163 1.09, H161 1.09, H149 1.09, H162 1.09"}, "bader_charges_e": {"H149": 0.01, "C160": 0.01}, "homo_lumo_gap_eV": {"r²SCAN+rVV10": 9.67, "HSE06-D3(BJ)": 10.15}}]}, "structures": {"about": "Positions in Å of the reacting groups and the atoms that hold them, with the vacuum along +z. The slab is periodic in its plane, so two bonded atoms may be printed a cell apart. The minima and saddles are r²SCAN+rVV10's.", "the path's start": "Si90 -2.67 7.78 13.01; N97 -0.16 10.02 13.01; N133 2.20 8.93 14.35; N143 -2.08 8.47 14.52; H144 -2.73 8.30 15.28; H149 -1.20 8.01 14.76; N151 0.15 12.78 14.45; In159 -0.89 10.66 14.95; C160 0.47 10.17 16.64; H161 1.45 10.66 16.58; H162 0.63 9.10 16.78; H163 -0.02 10.55 17.54; C164 -2.66 11.20 16.11", "the saddle": "Si90 -2.69 7.83 13.04; N97 -0.15 10.01 12.98; N133 2.20 8.97 14.38; N143 -2.29 8.67 14.50; H144 -3.08 8.61 15.13; H149 -1.25 8.63 15.31; N151 0.20 12.74 14.45; In159 -1.12 10.63 14.74; C160 -0.30 8.86 16.35; H161 0.45 9.63 16.60; H162 0.26 7.93 16.24; H163 -0.94 8.78 17.24; C164 -2.16 11.67 16.32", "the path's end": "Si90 -2.67 7.85 13.06; N97 -0.13 10.03 12.89; N133 1.70 9.00 14.50; N143 -2.25 8.73 14.47; H144 -2.88 8.49 15.24; H149 0.62 7.16 16.62; N151 0.15 12.69 14.45; In159 -0.64 10.00 14.91; C160 1.52 6.96 17.21; H161 1.76 7.83 17.81; H162 2.35 6.74 16.54; H163 1.35 6.10 17.86; C164 -0.44 10.60 16.96"}, "run_times": ["search for the lowest product with the learned potential PET-MAD and D3(BJ), 2 runs (167 to 172 atoms): 536 to 800 s each on 16 vCPUs (AMD EPYC, Intel Xeon).", "first guesses at the step's saddles with the learned potential PET-MAD and D3(BJ), 2 runs (167 to 172 atoms): 738 to 1,145 s each on 16 vCPUs (AMD EPYC).", "relaxations with a learned potential, and not DFT, 2 runs (162 to 167 atoms): 30 to 66 s each on one shared H100.", "checks of the proposed structures with the learned potential PET-MAD and D3(BJ), 3 runs (167 to 172 atoms): 54 to 199 s each on 8 vCPUs (AMD EPYC).", "search for the step's paths with the learned potential PET-MAD and D3(BJ) (167 atoms): 6,775 s on 16 vCPUs (AMD EPYC).", "searches for saddles and their ends with a learned potential, and not DFT, 3 runs (167 atoms): 26 to 293 s each on one shared H100.", "single points of a molecule or a capped cluster in HSE06-D3(BJ), ωB97M-V, r²SCAN+rVV10, in a triple-zeta basis, in PySCF, 4 runs (26 to 31 atoms): 209 to 386 s each on 16 vCPUs (AMD EPYC, Intel Xeon).", "single points of a molecule or a capped cluster in HSE06-D3(BJ), ωB97M-V, r²SCAN+rVV10, in a triple-zeta basis, in PySCF (5 atoms): 11 s on 8 vCPUs (AMD EPYC)."]}